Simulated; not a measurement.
{"formula": "CdGe5Br12", "space_group": "C2/m", "property": "electric field gradients and quadrupole couplings", "method": {"name": "r²SCAN+rVV10", "program": "dft", "known_error": "In our tests on 74 crystals, 83 quadrupole couplings of various elements lay typically 10% from the measured ones, and within 25% four times in five, though small ones can be far off."}, "notes": ["The gradients are for atoms at rest. Vzz is the tensor's principal value of largest size. A coupling is the size of eQVzz/h, for the isotope's tabulated quadrupole moment Q (Stone, IAEA, INDC(NDS)-0833, 2021). A site's number counts its element's sites in the structure's order.", "The remaining notes are on the crystal's structure and ground state.", "The gap of a halide in r²SCAN+rVV10 is typically 25 to 35% too narrow, by our tests."], "caution": "Some of these results are doubtful; see the notes after them.", "structure": {"cell": {"a": 6.911, "b": 11.971, "c": 12.858, "beta": 100.33}, "sites": [["Cd", "2a", 0, 0, 0], ["Ge", "2d", 0, 0.5, 0.5], ["Ge", "4g", 0, 0.3333, 0], ["Ge", "4h", 0, 0.1667, 0.5], ["Br", "4i", 0.1241, 0, 0.3726], ["Br", "4i", 0.288, 0, 0.8737], ["Br", "8j", 0.2072, 0.165, 0.1263], ["Br", "8j", 0.1241, 0.3333, 0.3725]], "relaxed_in": "r²SCAN+rVV10", "starting_structure": "a calculated one from the Alexandria database"}, "values": {"sites": {"Cd": {"Vzz_1e21_V_per_m2": 0.45, "asymmetry": 0.02}, "Ge1": {"Vzz_1e21_V_per_m2": 0.64, "asymmetry": 0.0, "isotope": "73Ge", "quadrupole_coupling_size_MHz": 3.05, "highest_NQR_line_MHz": 0.508}, "Ge2": {"Vzz_1e21_V_per_m2": 0.71, "asymmetry": 0.0, "isotope": "73Ge", "quadrupole_coupling_size_MHz": 3.36, "highest_NQR_line_MHz": 0.56}, "Ge3": {"Vzz_1e21_V_per_m2": 0.64, "asymmetry": 0.0, "isotope": "73Ge", "quadrupole_coupling_size_MHz": 3.04, "highest_NQR_line_MHz": 0.507}, "Br1": {"Vzz_1e21_V_per_m2": 0.33, "asymmetry": 0.06, "Vzz_axis": "at 51° to its shortest bond (to Ge)", "isotope": "79Br", "quadrupole_coupling_size_MHz": 2.43, "highest_NQR_line_MHz": 1.22}, "Br2": {"Vzz_1e21_V_per_m2": -2.34, "asymmetry": 0.8, "Vzz_axis": "at 36° to its shortest bond (to Cd)", "isotope": "79Br", "quadrupole_coupling_size_MHz": 17.4, "highest_NQR_line_MHz": 9.61}, "Br3": {"Vzz_1e21_V_per_m2": -2.33, "asymmetry": 0.81, "Vzz_axis": "at 36° to its shortest bond (to Cd)", "isotope": "79Br", "quadrupole_coupling_size_MHz": 17.4, "highest_NQR_line_MHz": 9.61}, "Br4": {"Vzz_1e21_V_per_m2": 0.34, "asymmetry": 0.06, "Vzz_axis": "at 51° to its shortest bond (to Ge)", "isotope": "79Br", "quadrupole_coupling_size_MHz": 2.51, "highest_NQR_line_MHz": 1.26}}}, "ground_state": {"method": "r²SCAN+rVV10", "program": "dft", "energy_above_hull_meV_per_atom": 15, "magnetic_order": "none"}, "notes_on_the_results": {"notes": ["By Löwdin's projections, Br2's p orbital along the axis of Vzz holds 1.83 electrons, and the two across it 1.76 each on average; Br3's p orbital along the axis of Vzz holds 1.83 electrons, and the two across it 1.76 each on average; Br4's p orbital along the axis of Vzz holds 1.76 electrons, and the two across it 1.74 each on average. These counts move charge from anions to cations, so they compare only between sites with like neighbours, and to about 0.03 electron. In our tests an imbalance of under 0.2 electron followed the gradient poorly.", "Where the asymmetry is near 1, Vzz's sign and axis say little."]}, "run_times": {"this_property": ["r²SCAN+rVV10 single point with electric field gradients (18 atoms, 105 k-points): 20 s on 16 vCPUs (Intel Xeon).", "r²SCAN+rVV10 single point (18 atoms, 105 k-points): 35 s on 16 vCPUs (Intel Xeon).", "Together these used 15 vCPU-minutes."]}}